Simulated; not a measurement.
{"series": "Core levels of the products of the adsorption of N on hydroxylated crystalline oxides", "what_changes": "the oxide", "about": "These values are gathered from the members' own records, and the series may have further members that aren't given here. A pair of members is compared in the methods that have both. The methods disagree on it if two put it in opposite orders, each by more than any stated margin, and it's otherwise too close to tell if one is within that margin. Signs are counted likewise. A percentage is null where the mean size is within the margin. Agreement between methods doesn't show that they're right.", "quantities": [{"quantity": "N 1s binding energy from the clean face's vacuum level, in eV", "methods_and_checks": ["Plane-wave PAW DFT in VASP 6.6.1, as the difference of total energies with and without a core hole, corrected on a surface for the hole's periodic images. Each functional takes the same structure, which r²SCAN+rVV10 in our DFT code relaxed, mostly from a learned potential's proposal. Each element's binding energies are tied to one measured line, so the functionals' agreement on their size shows little, and it's their changes between members that test them. The runs have a frozen core, and on our test molecules r²SCAN's 2p shifts of Al, Si, P and S were on average 6 to 7% larger than all-electron PySCF's, by up to 0.6 eV, and some metals' were off by as large a share or more. A small shift whose initial- and final-state parts nearly cancel can be off by a larger one. A member with unlike atoms of an element gives the sort that its note names. Unless the quantity names an element, that atom can be of another element from one member to the next, as the one that binds comes first. Outside metals each face has its own zero, its vacuum level, so a change of binding energy between faces includes that of their potentials, and spectra wouldn't show it as it stands. Members can differ in their site and coverage, and their own records have the known errors."], "members": [{"member": "hydroxylated α-Al₂O₃(0001), with 15.3 bridging OH per nm²", "note": "1s of N in NH, bonded to H, and to O of the surface; its own record has a doubt; its sort is unchecked against measurements. Its energy was slow to settle, probably as electrons drifted into a level that the hole pulls down, so every functional's value may include some or all of that transfer.", "r²SCAN": 403.72, "HSE06": 403.95, "PBEsol": 403.54}, {"member": "α-cristobalite SiO₂(101) with 4.9 single silanols per nm²", "note": "1s of N in NH, bonded to H, and to O of the surface; its own record has a doubt; its sort is unchecked against measurements. Its energy was slow to settle, probably as electrons drifted into a level that the hole pulls down, so every functional's value may include some or all of that transfer.", "r²SCAN": 406.78, "HSE06": 407.03, "PBEsol": 406.75}], "agreement": {"margin": 0.1, "all methods": {"on_each_member's_sign": {"agree": 2, "disagree": 0}, "on_each_pair's_order": {"agree": 1, "disagree": 0}}, "HSE06 against r²SCAN": {"on_each_member's_sign": {"agree": 2, "disagree": 0}, "on_each_pair's_order": {"agree": 1, "disagree": 0}, "mean_difference": 0.24, "mean_absolute_difference_as_percent_of_the_mean_size": 0.1, "mean_absolute_difference_in_changes_between_members_as_percent_of_their_mean_size": 0.7}, "PBEsol against r²SCAN": {"on_each_member's_sign": {"agree": 2, "disagree": 0}, "on_each_pair's_order": {"agree": 1, "disagree": 0}, "mean_difference": -0.105, "mean_absolute_difference_as_percent_of_the_mean_size": 0.0, "mean_absolute_difference_in_changes_between_members_as_percent_of_their_mean_size": 4.9}}}, {"quantity": "shift from the substrate's own line, of a surface atom that the species has changed, in eV", "methods_and_checks": ["Plane-wave PAW DFT in VASP 6.6.1, as the difference of total energies with and without a core hole, corrected on a surface for the hole's periodic images. Each functional takes the same structure, which r²SCAN+rVV10 in our DFT code relaxed, mostly from a learned potential's proposal. Each element's binding energies are tied to one measured line, so the functionals' agreement on their size shows little, and it's their changes between members that test them. The runs have a frozen core, and on our test molecules r²SCAN's 2p shifts of Al, Si, P and S were on average 6 to 7% larger than all-electron PySCF's, by up to 0.6 eV, and some metals' were off by as large a share or more. A small shift whose initial- and final-state parts nearly cancel can be off by a larger one. A member with unlike atoms of an element gives the sort that its note names. Unless the quantity names an element, that atom can be of another element from one member to the next, as the one that binds comes first. Outside metals each face has its own zero, its vacuum level, so a change of binding energy between faces includes that of their potentials, and spectra wouldn't show it as it stands. Members can differ in their site and coverage, and their own records have the known errors."], "members": [{"member": "hydroxylated α-Al₂O₃(0001), with 15.3 bridging OH per nm²", "note": "1s of surface O bonded to 2 Al, and to N of the species; its sort is unchecked against measurements", "r²SCAN": 2.36, "HSE06": 2.4, "PBEsol": 2.37}, {"member": "α-cristobalite SiO₂(101) with 4.9 single silanols per nm²", "note": "1s of surface O bonded to Si, and to N of the species; its sort is unchecked against measurements", "r²SCAN": 1.66, "HSE06": 1.7, "PBEsol": 1.79}], "agreement": {"margin": 0.1, "all methods": {"on_each_member's_sign": {"agree": 2, "disagree": 0}, "on_each_pair's_order": {"agree": 1, "disagree": 0}}, "HSE06 against r²SCAN": {"on_each_member's_sign": {"agree": 2, "disagree": 0}, "on_each_pair's_order": {"agree": 1, "disagree": 0}, "mean_difference": 0.04, "mean_absolute_difference_as_percent_of_the_mean_size": 2.0, "mean_absolute_difference_in_changes_between_members_as_percent_of_their_mean_size": 0.0}, "PBEsol against r²SCAN": {"on_each_member's_sign": {"agree": 2, "disagree": 0}, "on_each_pair's_order": {"agree": 1, "disagree": 0}, "mean_difference": 0.07, "mean_absolute_difference_as_percent_of_the_mean_size": 3.5, "mean_absolute_difference_in_changes_between_members_as_percent_of_their_mean_size": 17.1}}}]}